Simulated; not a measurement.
{"formula": "CaMgAu4", "space_group": "C2/m", "property": "orbital make-up of the electronic states", "method": {"name": "r²SCAN, with Löwdin's projections of the states", "program": "our DFT code", "known_error": "In our tests on 61 crystals, our DFT code and VASP agreed within 0.05 eV on a centre and 1 point on a share nine times in ten, but another choice of orbitals often changes a share by 10 to 60% of itself, and typically moves a centre by 0.1 eV, or by 0.3 for an early metal's d and 0.7 for a metal's p."}, "notes": ["Our DFT code projects the states on free atoms' orbitals, made orthogonal by Löwdin's method, and our own script averages over energy, so counts and shares are approximate.", "A shell's centre is the mean energy of the middle 80% of its filled states, over all its element's atoms, and its marks are the means around their 10% and 90% points. Its count includes its share of the bonds, so a formally empty shell has one too.", "Energies are from the Fermi level, and states are counted down to −12 eV. A shell may have gaps between its marks, so its centre is a mean and needn't be a level. Weight in a distant band can pull a mark far out, and the centre too.", "Densities of states are of both spins, and are converged to about 5%, except beside narrow peaks and in dips. Those at the Fermi level are averaged over about 0.1 eV, so beside a steep edge they take in its tail.", "The empty d shell of Ca is projected on for the shares, and not for the counts.", "The d shell of Ca is wide enough to take in part of the neighbours' states, so its weight at the Fermi level can be too high.", "These states are calculated without spin–orbit coupling, which would split Au 5d."], "caution": "Some of these results are doubtful; see the notes after them.", "structure": {"cell": {"a": 9.448, "b": 3.7, "c": 7.191, "beta": 109.89}, "sites": [["Ca", "2a", 0, 0, 0], ["Mg", "2c", 0, 0, 0.5], ["Au", "4i", 0.3405, 0, 0.206], ["Au", "4i", 0.338, 0, 0.6541]], "relaxed_in": "r²SCAN", "starting_structure": "a calculated one from the Alexandria database"}, "values": {"filled_shells": {"Au 5d": {"electrons_per_atom": 9.8, "centre_eV": -4.44, "lower_mark_eV": -5.8, "upper_mark_eV": -3.1}}, "states_at_the_fermi_level_per_eV_per_atom": 0.32, "mean_states_per_eV_per_atom_in_ranges_from_the_fermi_level": {"−1.5 to 0 eV": 0.27, "−0.3 to 0 eV": 0.31, "0 to 0.3 eV": 0.32, "0 to 1.5 eV": 0.32}, "shares_at_the_fermi_level_percent": {"Ca 3d": 19, "Au 5d": 9, "the rest": 72}, "states_at_the_fermi_level_per_eV_per_atom_of_its_element": {"Ca 3d": 0.36, "Au 5d": 0.043}}, "ground_state": {"method": "r²SCAN", "program": "our DFT code", "energy_above_hull_meV_per_atom": 63, "magnetic_order": "none"}, "notes_on_the_results": {"notes": ["Within 1.5 eV of the Fermi level the density of states, per eV and atom and averaged over about 0.1 eV, is highest (0.35) at +0.55 eV. Within 1.5 eV of the Fermi level it is lowest (0.19) at the upper end of that range.", "The rest of the states lies in shells that aren't named, such as most elements' outer s, or in no orbital, as between the atoms. At the Fermi level it is so large that the named shells are a poor description. Most metals' empty p shells aren't projected on, so their neighbours' counts and shares take in part of that weight."]}, "run_times": {"this_property": ["Our DFT code, r²SCAN single point with density of states, 2 runs (6 atoms, 600 k-points, 3,610-point k-mesh for the density of states): 33 to 36 s each on 16 vCPUs (AMD EPYC).", "Of these, the runs added for the analysis of the shells (methods run: r²SCAN) used 9.6 vCPU-minutes.", "Of these, the runs added for the analysis of the Fermi level (methods run: r²SCAN) used 8.8 vCPU-minutes.", "A calculation may also rest on runs that weren't added for it."]}}